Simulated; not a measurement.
{"formula": "LaPdBr", "space_group": "P-3m1", "property": "band gap", "method": {"name": "HSE06, without phonons or spin–orbit coupling, but for the values that name the coupling", "program": "dft", "known_error": "In our tests on nine compounds of Pd, Pt or Ir without moments, none an oxide, fluoride or chloride, HSE06 missed the measured gap by 0.3 eV on average, either way."}, "notes": ["HSE06's band edges were sought on its k-mesh, at points where the ground state's bands lie at or near their edges, and where its own levels pointed to a narrower gap. So a place that symmetry doesn't fix is usually taken from those bands, and is only rough.", "Coordinates of k are in the reciprocal axes of the conventional cell."], "values": {"band_gap_eV": 0.99, "gap_type": "indirect", "valence_top_at": "near k = (0.24, 0, 0.34)", "conduction_bottom_at": "L", "least_direct_gap_eV": 1.1, "least_direct_gap_at": "near k = (0, 0.31, 0.43)", "band_gap_with_spin_orbit_eV": 1.0}, "structure": {"cell": {"a": 4.351, "c": 10.701}, "sites": [["La", "2c", 0, 0, 0.1861], ["Pd", "2d", "1/3", "2/3", 0.0405], ["Br", "2d", "1/3", "2/3", 0.6403]], "relaxed_in": "r²SCAN+rVV10", "starting_structure": "a calculated one from the Alexandria database"}, "ground_state": {"method": "r²SCAN+rVV10", "program": "dft", "energy_above_hull_meV_per_atom": 55, "band_gap_eV": 0.86, "magnetic_order": "none"}, "notes_on_the_results": {"notes": ["The gap with spin–orbit coupling is HSE06's, plus the 0.01 eV that the coupling adds to the gap in r²SCAN on this structure."]}, "run_times": {"this_property": ["HSE06 single point with band energies (6 atoms, 72 k-points, bands at 3 k-points): 23 s on 16 vCPUs (Intel Xeon).", "HSE06 single point (6 atoms, 72 k-points): 30 s on 16 vCPUs (Intel Xeon).", "r²SCAN single point, 2 runs (6 atoms): 6 s (81 k-points) and 9 s (243 k-points) on 4 vCPUs (Intel Xeon).", "r²SCAN single point with band energies, 3 runs (6 atoms, 144 k-points): from 8 s (bands at 71 k-points) to 11 s (bands at 35 k-points) on 4 vCPUs, summing to 27 s.", "r²SCAN+SOC single point with band energies (6 atoms, 72 k-points, with a search for the band edges over many further k-points): 8 s on 16 vCPUs (Intel Xeon).", "Together these used 19 vCPU-minutes.", "Of these, the runs added for a study of the band edges with spin–orbit coupling (methods run: r²SCAN, r²SCAN+SOC) used 4.9 vCPU-minutes.", "A calculation may also rest on runs that weren't added for it."]}}